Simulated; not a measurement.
{"formula": "SrMnAs2", "space_group": "P4/nmm", "property": "altermagnetism and spin splitting", "method": {"name": "r²SCAN", "program": "dft", "known_error": "Its classing of a given order agreed with a second analysis for all 137 antiferromagnets in our tests, so it is as sure as the calculated order and structure."}, "notes": ["In the calculated order, spins are opposed in all of the Mn–Mn pairs at 2.87 Å and in none at 4.06 Å. The real crystal's pattern can be another.", "The remaining notes are on the crystal's structure and ground state.", "r²SCAN can give a metal moments that are too large, or that the real one lacks, and can choose the wrong order."], "caution": "The crystal's structure or ground state is in some doubt; see the notes after the results.", "values": {"is_altermagnet": false, "largest_spin_moment_within_a_sphere_μB": 3.88}, "structure": {"origin_choice": 2, "cell": {"a": 4.062, "c": 11.234}, "sites": [["Sr", "2c", 0.25, 0.25, 0.2795], ["Mn", "2a", 0.75, 0.25, 0], ["As", "2b", 0.75, 0.25, 0.5], ["As", "2c", 0.25, 0.25, 0.8637]], "relaxed_in": "r²SCAN", "starting_structure": "a calculated one from the Alexandria database"}, "ground_state": {"method": "r²SCAN", "program": "dft", "energy_above_hull_meV_per_atom": 35, "magnetic_order": "antiferromagnetic"}, "notes_on_the_results": {"notes": ["It isn't an altermagnet, since an inversion takes one spin's atoms to the other's, which makes the two spins' bands the same at every k-point. None of the orders that were searched is one.", "The remaining notes are on the crystal's structure and ground state.", "The crystal lies 35 meV per atom above another structure of this formula, one from our own calculations in space group Imm2."]}}